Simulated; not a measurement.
{"formula": "Zn7In", "space_group": "Fm-3m", "property": "plasma frequency and Fermi velocity", "method": {"name": "r²SCAN", "program": "The DFT code and BoltzTraP2 26.3.1", "known_error": "In our tests on 28 metals, its plasma frequencies missed the measured ones by 13% in the median and were mostly too high, most of all in the magnets Fe and FeSn, at 1.7 and 2.6 times the measured."}, "notes": ["BoltzTraP2 interpolated the bands from 897 irreducible k-points. The sums over the Fermi surface are at 300 K, without spin–orbit coupling. The plasma frequency is Drude's, unscreened. All electrons are taken to have one mean free path λ, which isn't calculated. Correlations that make electrons heavier are left out."], "structure": {"cell": {"a": 7.97}, "sites": [["Zn", "4a", 0, 0, 0], ["Zn", "24d", 0, 0.25, 0.25], ["In", "4b", 0.5, 0.5, 0.5]], "relaxed_in": "r²SCAN", "starting_structure": "a calculated one from the Alexandria database"}, "values": {"plasma_frequency_eV": 11.59, "rms_fermi_velocity_1e5_m_per_s": 16.7, "resistivity_times_mean_free_path_1e-16_ohm_m2": 6.24}, "ground_state": {"method": "r²SCAN", "program": "dft", "energy_above_hull_meV_per_atom": 102, "magnetic_order": "none"}, "notes_on_the_results": {"notes": ["On their own k-mesh, these sums have 0.29 states per eV and atom at the Fermi level."]}, "run_times": {"this_property": ["r²SCAN single point with band energies, 3 runs (8 atoms, 7×7×7 k-mesh): from 8 s (bands at 29 k-points) to 11 s (bands at 145 k-points) on 4 vCPUs (Intel Xeon), summing to 30 s.", "r²SCAN single point with band energies, 6 runs (8 atoms, 7×7×7 k-mesh): from 7 s (bands at 364 k-points) to 16 s (bands at 320 k-points) on 16 vCPUs (Intel Xeon), summing to 68 s.", "BoltzTraP2, band interpolation and Boltzmann transport, 5 runs (8 atoms, 6 bands): from 8 s (29 irreducible k-points) to 20 s (897 irreducible k-points) on 4 vCPUs (AMD EPYC), summing to 66 s.", "Together these used 25 vCPU-minutes."]}}